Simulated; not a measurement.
{"formula": "Th6AsP2S3", "space_group": "C2/m", "property": "relaxed structure and formation energy", "method": {"name": "r²SCAN", "program": "our DFT code", "known_error": "On compounds other than oxides and halides in our tests, it missed measured formation enthalpies by 0.06 eV per atom and volumes by 1.6% on average. Its competing phases and elements may have used any of our builds. Put on one zero, their energies agreed within 0.13 meV per atom in nine of ten, but about one magnetic run in fifty ended in another state."}, "notes": ["A learned potential took the relaxation's first steps, and DFT finished it. No distortion of lower symmetry was looked for, except any that an order of spins or orbitals brings, so the crystal may be unstable against one.", "The values with spin–orbit coupling rest on a further run, with no atom moved. All the others leave it out. In our tests on ThN and ThTe, the coupling raised the formation energy by 0.01 eV per atom in our DFT code, but by 0.06 and 0.03 in VASP.", "The hull is built from a list of measured and predicted phases of these elements, in the same method. Most of those were relaxed by a learned potential and then loosely by DFT, which in a few left the potential's cell as it was.", "In our tests the cohesive energies of Th to Cm missed by up to 1 eV per atom.", "The states at the Fermi level are averaged over about 0.1 eV.", "A label such as Th1 counts that element's sites, in the structure's order.", "Our list of phases has no other structure of this formula, so none was compared.", "Thorium has no stable isotope, so this crystal is radioactive."], "values": {"formation_energy_eV_per_atom": -1.881, "energy_above_hull_meV_per_atom": 6, "cohesive_energy_eV_per_atom": 6.39, "band_gap_eV": 0.0, "states_at_fermi_level_per_eV_per_atom": 0.55, "unenhanced_sommerfeld_coefficient_mJ_per_K2_per_mol_of_atoms": 1.29, "density_g_per_cm3": 9.11, "volume_Å3_per_atom": 24.68, "magnetic_order": "none", "formation_energy_with_spin_orbit_eV_per_atom": -1.871, "band_gap_with_spin_orbit_eV": 0.0, "states_at_fermi_level_with_spin_orbit_per_eV_per_atom": 0.54, "dimensions_of_bonding": 3, "is_polar": false, "nearest_neighbours_Å": {"Th–S": 2.87, "Th–P": 2.89, "Th–As": 2.95}, "neighbours": {"Th1": "3 P (1 at 2.89 and 2 at 2.90 Å) and 3 S at 2.93 Å [ThP₃S₃ octahedron]", "Th2": "2 P at 2.89 Å, 3 S (1 at 2.90 and 2 at 2.93 Å) and 1 As at 2.96 Å [ThP₂S₃As octahedron]", "Th3": "3 S (2 at 2.87 and 1 at 2.91 Å), 1 P at 2.89 Å, 2 As at 2.95 Å and 12 Th at 3.99 to 4.24 Å [ThS₃PAs₂ octahedron]", "As": "6 Th (4 at 2.95 and 2 at 2.96 Å)", "P": "6 Th (4 at 2.89 and 2 at 2.90 Å)", "S1": "6 Th (4 at 2.87 and 2 at 2.93 Å)", "S2": "6 Th (1 at 2.90, 1 at 2.91 and 4 at 2.93 Å)"}, "lowest_mixture_of_other_formulas": [{"formula": "Th3PS2", "space_group": "C2/m", "share_of_atoms": 0.5, "formation_energy_eV_per_atom": -1.961, "structure_is_by_analogy": true}, {"formula": "Th2PS", "space_group": "R-3m", "share_of_atoms": 0.333, "formation_energy_eV_per_atom": -1.917, "structure_is_by_analogy": true}, {"formula": "ThAs", "space_group": "Fm-3m", "share_of_atoms": 0.167, "formation_energy_eV_per_atom": -1.603, "structure_is_from": "the Materials Project"}], "energy_above_that_mixture_meV_per_atom": 6}, "structure": {"cell": {"a": 17.896, "b": 4.129, "c": 8.214, "beta": 102.57}, "sites": [["Th", "4i", 0.1675, 0, 0.5806], ["Th", "4i", 0.1693, 0, 0.0881], ["Th", "4i", 0.4981, 0, 0.7421], ["As", "2a", 0, 0, 0], ["P", "4i", 0.3327, 0, 0.6667], ["S", "2c", 0, 0, 0.5], ["S", "4i", 0.3352, 0, 0.167]], "relaxed_in": "r²SCAN", "before_relaxation": {"source": "a calculated one from the Alexandria database", "space_group": "C2/m", "cell": {"a": 17.887, "b": 4.141, "c": 8.173, "beta": 102.64}, "sites": [["Th", "4i", 0.1671, 0, 0.5813], ["Th", "4i", 0.1697, 0, 0.087], ["Th", "4i", 0.4986, 0, 0.7422], ["As", "2a", 0, 0, 0], ["P", "4i", 0.3327, 0, 0.6669], ["S", "2c", 0, 0, 0.5], ["S", "4i", 0.3351, 0, 0.1673]]}}, "notes_on_the_results": {"notes": ["Through its 3 P and 3 S, Th1 shares edges with 12 Th, and corners with 6 Th (Th–P/S–Th 178 to 180°). Through its 1 As, 2 P and 3 S, Th2 shares edges with 12 Th, and corners with 6 Th (Th–P/S/As–Th 178 to 180°). Through its 2 As, 1 P and 3 S, Th3 shares edges with 12 Th, and corners with 6 Th (Th–S/P/As–Th 178 to 180°).", "The formation energy is relative to fcc Th, black As (not its usual form), black P (measured enthalpies usually start from red P or else from white P, which lies higher) and orthorhombic S₈.", "No lower state came from starting with parallel or opposed spins."]}, "run_times": {"relaxation_and_ground_state": ["The learned potential PET-MAD, first guess at the structure, which DFT may not use (12 atoms): 13 s on 4 vCPUs (AMD EPYC).", "Our DFT code, r²SCAN single point, 2 runs (12 atoms): 21 s (120 k-points, light settings) and 39 s (36 k-points, spin-polarised) on 4 vCPUs (Intel Xeon).", "Our DFT code, r²SCAN single point, 10 runs (12 atoms): from 11 s to 26 s (both of those: 120 k-points, spin-polarised, light settings) on 16 vCPUs (Intel Xeon), summing to 2.9 min.", "Our DFT code, r²SCAN relaxation, 2 runs (12 atoms): 20 s (162 k-points, 5 steps) and 27 s (288 k-points, 4 steps) on 16 vCPUs (Intel Xeon).", "Our DFT code, r²SCAN single point with band energies (12 atoms, 160 k-points, bands at 225 k-points): 28 s on 16 vCPUs (Intel Xeon).", "Our DFT code, r²SCAN single point with density of states (12 atoms, 80 k-points, 640-point k-mesh for the density of states): 18 s on 16 vCPUs (Intel Xeon).", "Our DFT code, r²SCAN+SOC single point with density of states (12 atoms, 80 k-points, 640-point k-mesh for the density of states): 1.8 min on 16 vCPUs (Intel Xeon).", "Together these used 1.8 vCPU-hours."]}}